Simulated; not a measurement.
{"formula": "Y2RuGeSi", "space_group": "C2/m", "property": "Mössbauer parameters", "of": {"nucleus": "99Ru"}, "method": {"name": "r²SCAN", "program": "dft", "known_error": "In our tests its isomer shifts missed 11 measured ones by 0.06 mm/s on average, of a range of 1.9."}, "notes": ["The parameters are for atoms at rest. Velocities are for the γ ray of 89.4 keV. The coupling is eQVzz, for the excited level's tabulated quadrupole moment Q of +231 mb (Stone, IAEA, INDC(NDS)-0833, 2021).", "The hyperfine field rests on the calculated magnetic order, leaves out its orbital and dipolar parts, which can be as large, and isn't given as a value. In our tests on two oxides, with parallel spins, it was 0.9 and 2.9 times the measured one.", "The isomer shift is against Ru metal, from the density at the nucleus by a straight line that is fitted to the measured shifts of 11 sites. Four of those are complex ions, which we calculated in salts of our own choice. We haven't compared this nucleus's calculated couplings with measured ones.", "The gradients are those of the magnetic state, whose order, uneven filling of the orbitals or slight distortion can give a site a gradient or an asymmetry that the structure's symmetry forbids.", "Where the asymmetry is near 1, the signs and Vzz's axis say little."], "caution": "The crystal's structure or ground state is in some doubt; see the notes after the results.", "values": {"sites": {"Ru": {"isomer_shift_mm_per_s": -0.31, "quadrupole_coupling_mm_per_s": 0.28, "Vzz_1e21_V_per_m2": 3.61, "asymmetry": 0.82, "Vzz_axis": "towards a neighbouring Si", "contact_hyperfine_field_T": null}}}, "structure": {"cell": {"a": 10.695, "b": 4.209, "c": 10.174, "beta": 118.48}, "sites": [["Y", "4i", 0.0032, 0, 0.1718], ["Y", "4i", 0.1855, 0, 0.6119], ["Ru", "4i", 0.2674, 0, 0.1218], ["Ge", "4i", 0.4892, 0, 0.6255], ["Si", "4i", 0.3508, 0, 0.9373]], "relaxed_in": "r²SCAN", "starting_structure": "a calculated one from the Open Quantum Materials Database"}, "ground_state": {"method": "r²SCAN", "program": "dft", "energy_above_hull_meV_per_atom": 25, "magnetic_order": "ferromagnetic", "kind_of_order_is_decided_in_this_method": false}, "notes_on_the_results": {"notes": ["At Ru the calculation gives a contact hyperfine field of −1.8 T, counted as positive along the crystal's net spin moment.", "By Löwdin's projections, Ru's d orbitals hold 7.50 electrons, and dxy + dx²−y² − (dxz + dyz)/2 − dz² is +0.08, with z along the axis of Vzz. These counts move charge from anions to cations, so they compare only between sites with like neighbours, and to about 0.03 electron. A positive imbalance makes Vzz more positive, but uneven p orbitals, which aren't counted, often outweigh it.", "The remaining notes are on the crystal's structure and ground state.", "The magnetic order is undecided, since a rougher run with opposed spins, which are slight within the atomic spheres, ended near or below parallel spins and wasn't followed up. DFT often gives a metal weak moments that the real one lacks, so this one's may not be real."]}, "run_times": {"this_property": ["r²SCAN single point with electric field gradients, 2 runs (10 atoms, spin-polarised): 85 s (900 k-points) and 2.6 min (2,160 k-points) on 16 vCPUs (AMD EPYC).", "r²SCAN single point (10 atoms, 480 k-points, spin-polarised): 87 s on 16 vCPUs (AMD EPYC).", "Together these used 87 vCPU-minutes."]}}